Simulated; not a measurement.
{"formula": "CaHAsO4·H2O", "space_group": "Pbcn", "property": "point defect", "of": {"defect": "O vacancy", "site": ["O", "8d", 0.1074, 0.0051, 0.6595]}, "method": {"name": "r²SCAN+rVV10 supercell at one k-point, searched from several starting structures in PBEsol, corrected for its size, and set against HSE06's band edges", "program": "VASP 6.6.1, with our DFT code for the band edges and the permittivity, and pydefect 0.10.1 for the correction", "known_error": "Seven anion vacancies' levels were 0.6 eV from measured ones on average; formation energies were 0.5 eV off for Schottky and Frenkel pairs, nearly all in halides, and a like calculation of neutral oxygen vacancies was 0.8 eV off."}, "notes": ["The remaining notes are on the crystal's structure and ground state.", "The gap in r²SCAN+rVV10 is typically 20 to 30% too narrow, by our tests."], "caution": "Some of these results are doubtful; see the notes after them.", "values": {"host_band_gap_eV": 6.28, "stable_charges": [2, 0], "further_charges_may_be_stable": true, "transition_levels": [{"charges": "+2/0", "above_valence_band_eV": 3.23, "below_conduction_band_eV": 3.04}], "formation_energy_with_fermi_level_at_valence_band_top_eV": {"+2": -4.68, "0": 1.78}, "formation_energy_with_fermi_level_in_mid_gap_eV": 1.6, "growth_for_these_energies": {"favours_the_defect": "most", "chemical_potentials_from_elements_at_0_K_eV": {"O": -1.78}, "in_equilibrium_with": ["H₂ gas at 1000 K and 1 bar", "solid H₂O from the Materials Project"]}, "opposite_growth": {"chemical_potentials_from_elements_at_0_K_eV": {"O": -1.1}, "in_equilibrium_with": ["O₂ gas at 1000 K and 1 bar"], "adds_to_formation_energy_eV": 0.68}}, "structure": {"cell": {"a": 6.877, "b": 7.885, "c": 15.766}, "sites": [["Ca", "8d", 0.1238, 0.1844, 0.0459], ["H", "8d", 0.0841, 0.1254, 0.6498], ["H", "8d", 0.172, 0.0126, 0.2137], ["H", "8d", 0.1857, 0.236, 0.3118], ["As", "8d", 0.1258, 0.4393, 0.8875], ["O", "8d", 0.0438, 0.303, 0.577], ["O", "8d", 0.0448, 0.3677, 0.364], ["O", "8d", 0.1074, 0.0051, 0.6595], ["O", "8d", 0.2037, 0.0626, 0.465], ["O", "8d", 0.2181, 0.3533, 0.7943]], "relaxed_in": "r²SCAN+rVV10", "starting_structure": "a measured one from the Crystallography Open Database"}, "ground_state": {"method": "r²SCAN+rVV10", "program": "our DFT code", "energy_above_hull_meV_per_atom": 5, "magnetic_order": "none"}, "notes_on_the_results": {"notes": ["Charges from +2 to 0 were calculated, in a supercell of 160 atoms whose images lie 10.5 Å apart. There, at one mean-value k-point, away from Γ, VASP relaxed ten defect structures with PBEsol, and then, with r²SCAN+rVV10, the best at each charge that the defect held. A relaxation stops, often at its first step in the second functional, once it is predicted to gain under 4 meV more in the first or 8 meV in the second, and that gain is counted. One that runs out of steps may have up to 50 meV left. The size correction (after Kumagai and Oba) uses a static permittivity of 6.5 to 8.1 by axis. Of the five sites that O has, only three were calculated.", "Aligned by the mean electrostatic potential, HSE06's valence-band top lies 0.81 eV below r²SCAN+rVV10's, and its conduction-band bottom 0.51 eV above r²SCAN+rVV10's, whose gap is 4.95 eV with the supercell's settings. Unless it is said below, a deep level stays put while those edges move, so its depth changes by that edge's shift.", "The level (+2/0) takes more than one electron at once (negative U), and there the charge +1 lies 1.01 eV higher.", "At a charge of +2, one H atom nearby moves 1.5 Å away from the site, and then has 1 O at 0.99 Å, while one other H atom moves 1.5 Å away from the site. At a charge of 0, its 2 nearest H (at first 0.97 Å away) move about 0.55 Å inwards.", "These energies put the crystal 5 meV per atom above its competing phases of other formulas, which is within the functional's error, so it is taken as level with them, which narrows the chemical potentials' range or fixes them.", "It didn't settle on every site, so a lower one may have been missed. No run was made at a negative charge, since the search stops where PBEsol shows no level of the defect's own for more electrons, so such a state isn't ruled out.", "With the Fermi level at the valence-band top, the formation energy is −0.44 eV at a charge of +1. By these runs that charge is never stable.", "H₂ and O₂ are taken as no richer than at 1000 K and 1 bar, and all else is at 0 K. With the Fermi level less than 2.34 eV above the valence-band top its energy is below zero, so it would form until it had pushed the Fermi level back.", "Only the nearest neighbours are listed, so longer bonds may be left out. HSE06 often makes so wide a gap too narrow, by a few tenths of an eV or, in the widest, by over 2 eV, so levels may lie further from one edge or both than is given, and one just inside the true gap may be missed. The edges' error also passes into the formation energies of charged states, and of those with a shallow or localised carrier."]}, "run_times": {"this_property": ["Our DFT code, r²SCAN single point, 2 runs (80 atoms): 17 s (12 k-points) and 28 s (48 k-points) on 16 vCPUs (AMD EPYC).", "Our DFT code, r²SCAN single point with band energies, 3 runs (80 atoms): from 13 s (30 k-points, bands at 4 k-points) to 34 s (12 k-points, bands at 22 k-points) on 16 vCPUs (AMD EPYC), summing to 66 s.", "Our DFT code, HSE06 single point with band energies (80 atoms, 8 k-points, bands at 1 k-point): 3.0 min on 32 vCPUs (AMD EPYC).", "Our DFT code, r²SCAN DFPT Γ-point phonons, permittivity and Born charges with their ground state (80 atoms, 12 k-points, further k-points of its own for the field's response): 3.4 min on 16 vCPUs (AMD EPYC).", "pydefect, finite-size charge corrections, 7 runs: 2 to 4 s each on 4 vCPUs, summing to 16 s.", "Its runs, timed or not, include those on the perfect crystal, and any on an element, but not those behind its hull of competing phases."]}}